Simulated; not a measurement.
{"formula": "Ca2AlMoO6", "space_group": "P2_1/c", "property": "lattice thermal conductivity", "of": {"temperature_K": 300}, "method": {"name": "the phonons' Boltzmann equation with three-phonon, four-phonon and isotope scattering but none by spins, and wave-like tunnelling between branches, on forces from r²SCAN+U", "program": "The DFT code, phono3py 4.13 and FourPhonon 1.3, with our own scripts for the force constants", "known_error": "Our test against measurement left out runs that failed such a check."}, "notes": ["The crystal is taken as perfectly ordered, and any mixing of its elements on one kind of site, as in a solid solution, would usually lower the conductivity, and greatly if their masses differ widely.", "The forces are those of the ferromagnetic state that was calculated, at 0 K. Heat that the spins carry is left out, and so is their scattering of phonons. That scattering would lower the lattice's part, above all where the spins are disordered. In our test at 300 K, MnF₂, MnO and MnTe, and NiO and Fe₂O₃ with a U, came out at 0.7 to 1.4 times their measured conductivities, but Cr₂O₃ at 3.4 times.", "An element's sites are numbered in the order in which the structure lists them.", "Wavevectors q are in the reciprocal axes of the conventional cell.", "The remaining notes are on the crystal's structure and ground state.", "The gap in r²SCAN+U may be too narrow, but a U on Mo or W can also open a gap in a crystal that is really a metal.", "r²SCAN+U can choose the wrong magnetic order, or give one to a crystal that really has none.", "A U can give moments to a compound with one d electron that really has none, as it does the metal SrVO₃, and VO₂, whose ions really pair."], "caution": "Some of these results are doubtful; see the notes after them.", "structure": {"cell": {"a": 5.328, "b": 5.372, "c": 9.264, "beta": 124.63}, "sites": [["Ca", "4e", 0.2402, 0.0378, 0.7467], ["Al", "2a", 0, 0, 0], ["Mo", "2d", 0.5, 0, 0.5], ["O", "4e", 0.1635, 0.2191, 0.4603], ["O", "4e", 0.2566, 0.7148, 0.4651], ["O", "4e", 0.3144, 0.0164, 0.2427]], "relaxed_in": "r²SCAN+U (U = 2.7 eV on Mo)", "starting_structure": "a calculated one from the Alexandria database"}, "values": {"conductivity_W_per_m_K": null}, "ground_state": {"method": "r²SCAN+U", "program": "dft", "energy_above_hull_meV_per_atom": 8, "magnetic_order": "ferromagnetic"}, "notes_on_the_results": {"notes": ["The conductivity isn't settled, since the fitted force constants miss the cubic forces by 32.7%, where the limit is 25%. That is a failure of the fit, which in a magnet or a metal can come of the electrons changing their state as the atoms move.", "The solution itself came to 6.06 W/(m K), as a mean over directions. That and the figures below may be far off, and count as no values. The force constants were fitted to the forces in 70 randomly displaced supercells, with Born charges found by perturbation theory with PBEsol+U, on the crystal as relaxed in that, with a U of 4.38 eV on Mo.", "By direction, the solution came to 5.86 W/(m K) along a, 5.89 along b and 5.75 along c, and its principal values are 5.54, 5.89 and 6.75. The lowest lies 25° from c.", "The heat capacity is 2.89 MJ/(m³ K). In displacements as large as classical thermal motion's, the cubic forces are 15% of the harmonic ones. The strongest bonds set that figure, which says little of a loosely held atom. Over all the modes, most of which carry little heat, the phonons' widths are on average 2.0% of their frequencies. Four-phonon collisions make 5% of the scattering of those that carry the heat.", "Half of the heat is carried by phonons below 86 cm⁻¹, and nine tenths below 262, in a spectrum that reaches 825. Half is carried by free paths of over 29 nm, in modes that hold 0.59% of the heat capacity. Half is carried by phonons that are faster than 4.1 km/s, and half by those that live longer than 7.1 ps. These medians follow whichever modes still carry the heat, so more scattering can raise them.", "By frequency, in steps of 50 cm⁻¹ from zero, the shares of the heat are 18, 44, 15, 6, 6, 3, 2 and 2%, with 5% above 400. By branch, counted from the lowest at each wavevector, the first 6 carry 19, 26, 25, 2, 3 and 1%, and the other 54 together 23%.", "These are the 8 modes with the largest shares of the heat on this mesh of 405 wavevectors, each with its number of equivalent wavevectors, its frequency, speed and lifetime, and their joint share: branch 3 at q = (1/9, 0, 0), ×2, 70 cm⁻¹, 8.1 km/s, 20 ps, 4.3%; branch 3 at q = (0, 1/9, 1/5), ×4, 94 cm⁻¹, 8.1 km/s, 9.3 ps, 3.3%; branch 3 at q = (1/9, 0, −1/5), ×2, 63 cm⁻¹, 7.6 km/s, 15 ps, 2.9%; branch 3 at q = (0, 1/9, 0), ×2, 55 cm⁻¹, 7.7 km/s, 16 ps, 2.8%; branch 3 at q = (1/9, 1/9, 0), ×4, 91 cm⁻¹, 7.9 km/s, 8.0 ps, 2.7%; branch 3 at q = (0, 0, 1/5), ×2, 74 cm⁻¹, 8.1 km/s, 12 ps, 2.5%; branch 2 at q = (0, 1/9, 0), ×2, 36 cm⁻¹, 5.2 km/s, 32 ps, 2.4%; branch 3 at q = (1/9, 1/9, −1/5), ×4, 83 cm⁻¹, 7.5 km/s, 7.8 ps, 2.3%. The modes nearest Γ also stand for the longer waves that the mesh misses, so their shares, and those of the lowest frequencies, depend on the mesh.", "It would be 5% higher without four-phonon scattering, 1% higher with one isotope of each element, and the same by relaxation times, which treat every collision as resisting the flow. Tunnelling between modes gives 12% of it, or 0.70 W/(m K), which is left out of the shares of the heat above. Our own correction for the longest sound waves, which phono3py's mesh samples poorly, gives 15% of the conductivity. In grains of 100 nm, whose walls scatter every phonon, it is 4.44 W/(m K), or 73% as much. That includes 0.70 W/(m K) of tunnelling, which was calculated again with the walls' scattering added to the modes' widths. Of the heat in those grains, tunnelling aside, half is carried below 103 cm⁻¹ and nine tenths below 327, and the lowest three branches carry 59%. With tunnelling, the conductivity within such a grain is 4.35 W/(m K) along a, 4.41 along b and 4.23 along c. Tunnelling isn't calculated again for the mean values without four-phonon scattering and with one isotope of each element, but is held at 0.70 W/(m K).", "By the fitted force constants, the lowest optical mode at Γ is 133 cm⁻¹, moving the atoms mostly along a, with 44% of its kinetic energy on Mo, 32% on Ca and 21% on O (13% on O1); and the lowest mode of the waves that double the cell, at q = (0, 0, 1/2), is 87 cm⁻¹, with 37% of its kinetic energy on Mo, 30% on O (14% on O1) and 26% on Ca. A mode can be low because its atoms are heavy, so these shares needn't show which atom is held most loosely.", "A separate calculation of its harmonic spectrum, by frozen waves, found no imaginary mode at its own wavevectors."]}, "run_times": {"this_property": ["Drawing of randomly displaced supercells: 3 s on 4 vCPUs (AMD EPYC).", "r²SCAN+U single point, 74 runs (spin-polarised): from 30 s (60 atoms, 12 k-points) to 4.1 min (100 atoms, 12 k-points) on 16 vCPUs (AMD EPYC), summing to 93 min.", "PBEsol+U single point, 4 runs (20 atoms, spin-polarised): from 8 s (24 k-points, light settings) to 19 s (48 k-points) on 4 vCPUs (AMD EPYC), summing to 52 s.", "PBEsol+U single point (20 atoms, 200 k-points, spin-polarised): 16 s on 16 vCPUs (AMD EPYC).", "PBEsol+U search for the lowest filling of the orbitals, 2 runs (20 atoms, 12 k-points, spin-polarised, light settings): 11 s to 1.8 min each on 4 vCPUs (AMD EPYC).", "PBEsol+U relaxation (20 atoms, 48 k-points, spin-polarised, 7 steps): 13 s on 16 vCPUs (AMD EPYC).", "PBEsol+U single point with band energies, 3 runs (20 atoms, 200 k-points, spin-polarised): from 16 s (bands at 40 k-points) to 25 s (bands at 98 k-points) on 16 vCPUs (AMD EPYC), summing to 58 s.", "PBEsol+U DFPT permittivity and Born charges with their ground state (20 atoms, 96 k-points, further k-points of its own for the field's response, spin-polarised): 1.8 min on 16 vCPUs (AMD EPYC).", "phono3py and FourPhonon, phonon Boltzmann transport with three-phonon scattering and randomly sampled four-phonon processes, after a fit of force constants to given forces (20 atoms, 405 three-phonon q-points): 8.2 min on 16 vCPUs (AMD EPYC).", "Together these used 28 vCPU-hours."]}}